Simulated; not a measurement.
{"step": "Co(CH2CHCH2)(CO)* → Co(CO)* + CH2CHCH2*", "face": "CoSi(100)", "about": "Part of a network of reactions for the thermal atomic layer deposition of CoSi on itself. The slab was cut from the crystal at rev-vdW-DF2's lattice (a = 4.419 Å), and is 7.5 Å thick, with its lowest 50% of atoms held and Co and Si outermost. In rev-vdW-DF2 it had the lowest surface energy, by only 1 to 3%, of 29 endings of 6 low-index faces that aren't polar, each in its smallest cell, at chemical potentials midway between those of the film's equilibria with its two neighbouring solids. In rev-vdW-DF2's tests of this slab with Cl, CO and an adatom, a finer k-mesh than the energies' moved an energy of adsorption by up to 0.008 eV (0.5%), a wider cell (where the site was the same) by 0.005 eV (0.3%), and more held layers by 0.01 eV (0.7%), where the percentages are of those energies' mean size. The clean slab has no moment in rev-vdW-DF2, but r²SCAN+rVV10 has a magnetic state that is 20 meV an atom lower, which isn't used.", "method": "Plane-wave PAW DFT in our DFT code. rev-vdW-DF2 made the structures and vibrations, from starts that learned potentials proposed, and r²SCAN+rVV10, optB88-vdW and RPBE are single points on those structures. optB88-vdW is close kin to rev-vdW-DF2, so their agreement shows little, and RPBE has no dispersion, so it binds large fragments too weakly. A star marks what is adsorbed. Each fragment is alone in its cell on a clean face, where a film that grows is crowded and rough. Energies are electronic, with no zero-point energy unless they say so. The slab is Co48Si48, with its lowest 48 atoms held, in a cell of 1.17 nm² by 25 Å, with a dipole correction. Its k-mesh is 2×2 shifted for structures and 3×3 for energies, which are extrapolated from a Gaussian smearing of 0.2 eV. Each energy had a search for lower electronic states. rev-vdW-DF2's also tested for a magnet, and the other methods have spin only where it found one. Wavenumbers are with the slab held still, so by the reduced mass the stretch of a bond to one of its atoms is too low, by up to about half where that atom is much the lighter. Reactants and products are each at their lowest found, and apart, from runs that aren't among those timed here. Atoms count as bonded within 1.22 times the sum of their covalent radii plus 0.1 Å, and hollows of different stacking aren't told apart.", "search": "The learned potential PET-MAD began 64 scans, and refined the lowest, which it also tried at 24 other places. Another learned potential climbed from 32 copies of the lowest tops. DFT tried 3 of the lowest paths, and a lower one may exist. Moves between sites and conformers are taken to be faster than the step. One calculator jumped between all these structures, which is the likely cause of any warning on its trajectory's energy.", "known_errors": ["Against 15 barriers of small molecules on Ru, Rh, Ir and NiAl, derived from measurements (three are those of functionals that match molecular beams, one of them RPBE), the mean absolute error was 0.41 eV (46% of the mean size) in rev-vdW-DF2, 0.50 (55%) in r²SCAN+rVV10, 0.35 (39%) in optB88-vdW and 0.16 (18%) in RPBE. On average rev-vdW-DF2 put the 7 from the gas 0.56 eV (77%) too low, the 5 splittings on the surface 0.29 eV (31%) too low and the 3 recombinations 0.28 eV (22%) too high. In rev-vdW-DF2, 29 differences between them of over 0.2 eV (0.87 on average) were 58% off, and 86% had the right sign. So rev-vdW-DF2 missed our pass mark (0.2 eV and 25%, with differences under 50% off and 85% right in sign). RPBE met it. Trends between faces are barely tested. No measured case had a halogen, a precursor or a large ligand, or was on Mo or a silicide.", "In all 26 whole reactions that were checked against tabulated enthalpies (of metal halides, carbonyls and RuO₄), all four methods put the way from the gaseous precursor to the film too far uphill, by a mean 1.6 to 1.9 eV a molecule (47% to 57% of the mean size). Their spread doesn't show this error, and how it's shared among the steps is unknown.", "A random 162 steps were searched again on PET-MAD alone, about three times as hard and from another seed. In rev-vdW-DF2 its top was over 0.1 eV lower (about 14% of a typical barrier) in 24, and that much higher in 11. Only 10 of the lower ones were converged saddles that lead to the products, and those were at most 0.5 eV lower.", "As a test of the program alone, VASP made r²SCAN+rVV10 single points on the same structures for 1099 steps of smaller fragments without spin. Its barriers differed from our DFT code's by a mean 0.004 eV (0.6% of their mean size), and by at most 0.03."], "outcome": "The top is a saddle that was converged on DFT's forces, with a negative curvature along its mode. DFT relaxations from its two sides gave the structures before and after it. Those could stop at 0.05 eV/Å, so either may be a shelf and no true minimum.", "top_above_the_reactants_eV": {"rev-vdW-DF2": 1.03, "optB88-vdW": 0.9, "RPBE": 0.81}, "reaction_energy_eV": {"rev-vdW-DF2": 0.38, "r²SCAN+rVV10": 0.42, "optB88-vdW": 0.32, "RPBE": 0.25, "range": "0.17 eV, 50% of their mean size (0.10 eV without RPBE)", "signs": "agree"}, "rates": {"about": "By transition-state theory, at kT/h over the highest in free energy of the top and the two sides, with no tunnelling, diffusion or count of equivalent paths. Where two fragments meet, a constant is per site, and is to be multiplied by both coverages. The adsorbate's atoms vibrate harmonically on a rigid slab, with imaginary modes and those under 50 cm⁻¹ raised to that, which understates the entropy of what is loosely bound.", "°C": [200, 300, 400], "forward": {"rev-vdW-DF2_zero_point_change_to_the_top_eV": 0.01, "rev-vdW-DF2_prefactor_over_the_top_at_300_°C_per_s": "3.1e+13", "log10_rate_constant_per_s": {"rev-vdW-DF2": [2.4, 4.4, 5.8], "r²SCAN+rVV10": [0.6, 2.9, 4.5], "optB88-vdW": [3.7, 5.4, 6.7], "RPBE": [4.7, 6.3, 7.4], "range": [4.1, 3.4, 2.9], "range_without_RPBE": [3.1, 2.5, 2.2]}}, "backward": {"rev-vdW-DF2_zero_point_change_to_the_top_eV": -0.02, "rev-vdW-DF2_prefactor_over_the_top_at_300_°C_per_s": "7.1e+12", "log10_rate_constant_per_s": {"rev-vdW-DF2": [6.1, 7.3, 8.1], "r²SCAN+rVV10": [4.7, 6.2, 7.2], "optB88-vdW": [6.7, 7.8, 8.6], "RPBE": [7.1, 8.1, 8.9], "range": [2.4, 1.9, 1.7], "range_without_RPBE": [2.0, 1.6, 1.4]}}}, "in_rev-vdW-DF2": {"apart": {"Co(CH2CHCH2)(CO)*": "Co to 3 Co and 2 Si; C to 1 Si; C to 1 Co (×2); H to 1 Co", "Co(CO)*": "Co to 3 Co and 2 Si; C to 1 Co", "CH2CHCH2*": "C to 1 Si; C to 1 Co (×2)"}, "along_the_path": {"before": {"eV_against_the_top_on_the_structures_mesh": -0.68, "parting_Co1–C5_Å": 2.1, "bonded": "Co to 2 Co and 2 Si; C to 1 Si; C to 1 Co (×2)"}, "top": {"eV_against_the_top_on_the_structures_mesh": 0.0, "parting_Co1–C5_Å": 3.09, "bonded": "Co to 2 Co and 3 Si; C to 1 Si; C to 1 Co (×2)"}, "after": {"eV_against_the_top_on_the_structures_mesh": -0.04, "parting_Co1–C5_Å": 3.52, "bonded": "Co to 2 Co and 3 Si; C to 1 Si; C to 1 Co (×2)"}}, "at_the_top": {"bonds_to_the_slab_Å": {"Co1–Si(s)": [2.27, 2.44, 2.85], "Co1–Co(s)": [2.31, 2.64], "C2–Si(s)": [1.93], "C5–Co(s)": [2.19], "C7–Co(s)": [2.1]}, "own_bonds_Å": {"C2–C5": 1.49, "C5–C7": 1.4, "Co1–C10": 1.77, "C10–O11": 1.16}, "bader_charge_e": -0.77, "bader_charges_e": {"Co1": 0.16, "C2": -0.58, "C5": -0.11, "C7": -0.13, "C10": 0.84, "O11": -1.11}, "work_function_eV": {"clean": 4.79, "with_it": 4.83}, "d_band_centre_of_the_bonded_atoms_when_clean_eV": -1.15, "moment_of_the_cell_μB": 1.35, "largest_move_of_a_slab_atom_Å": 0.17, "wavenumbers_cm-1": "29 44 65 116 121 140 157 182 284 350 389 403 404 496 517 676 722 868 883 901 986 1043 1155 1208 1355 1383 1473 1965 2932 2948 3018 3024 3105"}}, "doubts": ["Some of these results are doubtful; see the notes after them."], "notes_on_the_results": {"doubts": ["Co(CO)* has a moment, but r²SCAN+rVV10 would make the whole slab a magnet. So that method ran without spin, and its energy includes rev-vdW-DF2's change with spin, of -0.05 eV.", "On a rigid slab the saddle has no imaginary mode, so its lowest one is left out of the rates.", "The top has a moment, but r²SCAN+rVV10 would make the whole slab a magnet. So that method ran without spin, and its energy includes rev-vdW-DF2's change with spin, of -0.14 eV."]}, "run_times": ["a search for a fragment's poses with the learned potential PET-MAD (107 atoms): 1,167 s on 16 vCPUs (AMD EPYC).", "a search for a step's saddles with the learned potential PET-MAD (107 atoms): 6,598 s on 16 vCPUs (AMD EPYC).", "rev-vdW-DF2 search for a saddle and its ends in our DFT code, with the learned potential PET-MAD choosing the steps, 2 runs (107 atoms): 1,740 to 2,916 s each on 16 vCPUs (AMD EPYC).", "rev-vdW-DF2 relaxation of a slab in our DFT code (96 atoms): 26 s on 16 vCPUs (AMD EPYC).", "rev-vdW-DF2 single point on a slab in our DFT code, with a search for lower electronic states, 3 runs (96 to 107 atoms): 18 to 381 s each on 16 vCPUs (AMD EPYC).", "r²SCAN+rVV10 single point on a slab in our DFT code, with a search for lower electronic states, 2 runs (96 to 107 atoms): 173 to 254 s each on 16 vCPUs (AMD EPYC).", "optB88-vdW single point on a slab in our DFT code, with a search for lower electronic states (96 atoms): 42 s on 16 vCPUs (AMD EPYC).", "RPBE single point on a slab in our DFT code, with a search for lower electronic states (96 atoms): 36 s on 16 vCPUs (AMD EPYC).", "searches for saddles and their ends with a learned potential, and not DFT (107 atoms): 48 s on one shared H100.", "rev-vdW-DF2 single point on a slab in our DFT code, with a search for lower electronic states (107 atoms): 439 s on 32 vCPUs (Intel Xeon).", "optB88-vdW single point on a slab in our DFT code, with a search for lower electronic states (107 atoms): 769 s on 32 vCPUs (AMD EPYC).", "RPBE single point on a slab in our DFT code, with a search for lower electronic states (107 atoms): 696 s on 32 vCPUs (Intel Xeon).", "rev-vdW-DF2 force constants of an adsorbate by finite differences in our DFT code, 2 runs (107 atoms): 1,363 to 1,475 s each on 16 vCPUs (AMD EPYC)."]}